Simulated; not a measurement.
{"formula": "YPO4", "space_group": "P2_1/c", "property": "relaxed structure and formation energy", "method": {"name": "r²SCAN", "program": "dft", "known_error": "On oxides and halides in our tests, it missed measured formation enthalpies by 0.07 eV per atom and volumes by 1% on average. Its competing phases and elements may have used one too. Put on one zero, their energies agreed within 0.13 meV per atom in nine of ten, but about one magnetic run in fifty ended in another state."}, "notes": ["A learned potential took the relaxation's first steps, and DFT finished it. No distortion of lower symmetry was looked for, except any that an order of spins or orbitals brings, so the crystal may be unstable against one.", "The hull is built from a list of measured and predicted phases of these elements, in the same method. Most of those were relaxed by a learned potential and then loosely by DFT, which in a few left the potential's cell as it was.", "In our tests the cohesive energies of 22 transition metals missed by 0.4 eV per atom on average, and a compound carries its elements' errors in proportion.", "A label such as O1 counts that element's sites, in the structure's order.", "The formation energy is relative to hcp Y (ferromagnetic in r²SCAN, unlike the real metal; the moments lower that metal by about 40 meV per Y atom), black P (measured enthalpies usually start from red P or else from white P, which lies higher) and O₂ molecules.", "The gap in r²SCAN is typically 20 to 30% too narrow, by our tests."], "values": {"formation_energy_eV_per_atom": -3.263, "energy_above_hull_meV_per_atom": 38, "cohesive_energy_eV_per_atom": 6.41, "band_gap_eV": 6.4, "gap_is_direct": false, "least_direct_gap_eV": 6.42, "density_g_per_cm3": 4.48, "volume_Å3_per_atom": 11.35, "magnetic_order": "none", "dimensions_of_bonding": 3, "is_polar": false, "nearest_neighbours_Å": {"P–O": 1.53, "Y–O": 2.33}, "neighbours": {"Y": "9 O at 2.33 to 2.82 Å [1 more O at 3.22 Å]", "P": "4 O (1 at 1.53, 2 at 1.54 and 1 at 1.55 Å)", "O1": "1 P at 1.55 Å and 3 Y (1 at 2.41, 1 at 2.53 and 1 at 2.82 Å)", "O2": "1 P at 1.54 Å and 2 Y at 2.38 and 2.42 Å", "O3": "1 P at 1.54 Å and 2 Y at 2.33 and 2.41 Å", "O4": "1 P at 1.53 Å and 2 Y at 2.35 and 2.40 Å"}, "shortest_distances_of_other_pairs_Å": {"Y–P": 3.06, "Y–Y": 3.94}, "lowest_mixture_of_other_formulas": [{"formula": "Y2P4O13", "space_group": "C222_1", "share_of_atoms": 0.792, "formation_energy_eV_per_atom": -2.906, "structure_is_from": "the Materials Project"}, {"formula": "Y2O3", "space_group": "Ia-3", "share_of_atoms": 0.208, "formation_energy_eV_per_atom": -3.871, "structure_is_from": "the Materials Project"}], "energy_above_that_mixture_meV_per_atom": -155}, "measured": ["Measured on YPO4 (I41/amd): band gap 8.1 eV.", "Measured on YPO4 (xenotime (zircon type), I41/amd): density 4.307 g/cm³ (299 K, X-ray density, X-ray diffraction).", "Measured on YPO4 (xenotime, I41/amd): density 4.307 g/cm³ (298 K).", "Measured on YPO4 (I41/amd): optical gap 8.55 eV (powder, 7 K, exciton peak in VUV luminescence excitation spectrum).", "Measured on YPO4 (I41/amd): volume 11.94 Å³/atom (diffraction).", "Measured on YPO4 (I41/amd): volume 11.90 Å³/atom (diffraction)."], "structure": {"cell": {"a": 6.292, "b": 6.777, "c": 7.912, "beta": 126.18}, "sites": [["Y", "4e", 0.1887, 0.1522, 0.2816], ["P", "4e", 0.311, 0.6603, 0.1981], ["O", "4e", 0.1208, 0.6616, 0.6144], ["O", "4e", 0.1807, -0.0014, 0.7475], ["O", "4e", 0.3447, 0.5993, 0.028], ["O", "4e", 0.4054, 0.2085, 0.1178]], "relaxed_in": "r²SCAN", "before_relaxation": {"source": "a calculated one from the Materials Cloud three-dimensional crystals database, as copied in the data set Massive Atomic Diversity", "space_group": "P2_1/c", "cell": {"a": 6.273, "b": 6.757, "c": 7.881, "beta": 126.11}, "sites": [["Y", "4e", 0.189, 0.1518, 0.2816], ["P", "4e", 0.3109, 0.6604, 0.1982], ["O", "4e", 0.1187, 0.6599, 0.6133], ["O", "4e", 0.1783, 0, 0.7475], ["O", "4e", 0.3467, 0.5993, 0.0268], ["O", "4e", 0.4022, 0.2087, 0.1163]]}}, "notes_on_the_results": {"notes": ["Through its 9 O, Y shares edges with 6 Y and 2 P, and corners with 5 P. Through its 4 O, P shares edges with 2 Y, and corners with 5 Y.", "The crystal lies 38 meV per atom above another structure of this formula, a measured one (COD 1530427) in space group I4_1/amd. That structure has a formation energy of −3.301 eV per atom and 12.0 Å³ per atom, and is listed with 12 atoms in its primitive cell. On its own mesh of k-points, that structure's gap is 6.6 eV in r²SCAN.", "The relaxed crystal is itself among the listed phases, one built by analogy with a form of SmPO₄.", "No moments survive from a start with parallel spins.", "The band gap is indirect, from the zone-boundary point k = (0.5, 0, 0) to Γ. The least direct gap lies at Γ. Here k is in the reciprocal axes of the conventional cell."]}, "run_times": {"relaxation_and_ground_state": ["The learned potential PET-MAD, first guess at the structure, which DFT may not use (24 atoms): 13 s on 4 vCPUs (AMD EPYC).", "r²SCAN single point (24 atoms, 36 k-points, spin-polarised): 13 s on 4 vCPUs (AMD EPYC).", "r²SCAN single point (24 atoms, 144 k-points): 7 s on 16 vCPUs (AMD EPYC).", "r²SCAN relaxation (24 atoms, 36 k-points, 5 steps): 6 s on 16 vCPUs (AMD EPYC).", "r²SCAN single point with band energies (24 atoms, 36 k-points, bands at 85 k-points): 11 s on 16 vCPUs (AMD EPYC).", "r²SCAN single point with band energies (24 atoms, 36 k-points, bands at 10 k-points): 11 s on 4 vCPUs (AMD EPYC).", "Together these used 8.9 vCPU-minutes."]}}